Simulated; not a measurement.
{"formula": "Na9O2Br3", "space_group": "P-3m1", "property": "effective masses", "method": {"name": "r²SCAN without spin–orbit coupling or phonons, as the bare bands' conductivity masses, averaged over each edge's carriers at 300 K", "program": "The DFT code and BoltzTraP2 26.3.1", "known_error": "In our tests against HSE06 with spin–orbit coupling, r²SCAN's mean masses were 8% off for the electrons of 12 semiconductors and 13% off for the holes of nine, which were mostly too light."}, "notes": ["A carrier's mass is the harmonic mean over directions.", "The distance to the next band is the least at one k-point, among the states within 0.1 eV of the edge."], "values": {"electron_mass_mₑ": 0.35, "electron_masses_by_direction_mₑ": {"in the ab plane": 0.64, "along c": 0.19}, "electron_density_of_states_mass_mₑ": 0.41, "effective_density_of_conduction_states_at_300_K_per_cm3": 6.6e+18, "conduction_bottom_at": "A", "distance_to_the_next_conduction_band_eV": 1.48, "hole_mass_mₑ": 1.3, "hole_masses_by_direction_mₑ": {"in the ab plane": 2.2, "along c": 0.7}, "hole_density_of_states_mass_mₑ": 2.5, "effective_density_of_valence_states_at_300_K_per_cm3": 9.8e+19, "valence_top_at": "H", "distance_to_the_next_valence_band_eV": 2.41}, "structure": {"cell": {"a": 6.589, "c": 8.126}, "sites": [["Na", "3e", 0.5, 0, 0], ["Na", "6i", 0.1726, 0.8274, 0.3205], ["O", "2d", "1/3", "2/3", 0.1602], ["Br", "1a", 0, 0, 0], ["Br", "2d", "1/3", "2/3", 0.6829]], "relaxed_in": "r²SCAN", "starting_structure": "a calculated one from the Alexandria database"}, "ground_state": {"method": "r²SCAN", "program": "dft", "energy_above_hull_meV_per_atom": 76, "magnetic_order": "none"}, "notes_on_the_results": {"notes": ["The remaining notes are on the crystal's structure and ground state.", "At its size, the gap in r²SCAN is typically 20 to 40% too narrow, by our tests, and can be under half the real one."]}, "run_times": {"this_property": ["r²SCAN single point with band energies (14 atoms, 100 k-points, bands at 31 k-points): 16 s on 4 vCPUs (Intel Xeon).", "r²SCAN single point with band energies, 5 runs (14 atoms, 100 k-points): from 10 s (bands at 103 k-points) to 20 s (bands at 320 k-points) on 16 vCPUs (Intel Xeon), summing to 68 s.", "BoltzTraP2, band interpolation and Boltzmann transport (14 atoms, 2 bands, 525 irreducible k-points): 14 s on 4 vCPUs (AMD EPYC).", "Together these used 20 vCPU-minutes."]}}